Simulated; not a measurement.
{"formula": "SrLa3Ru", "space_group": "Pm-3m", "property": "Mössbauer parameters", "of": {"nucleus": "99Ru"}, "method": {"name": "r²SCAN", "program": "dft", "known_error": "In our tests its isomer shifts missed 11 measured ones by 0.06 mm/s on average, of a range of 1.9."}, "notes": ["The parameters are for atoms at rest. Velocities are for the γ ray of 89.4 keV.", "The isomer shift is against Ru metal, from the density at the nucleus by a straight line that is fitted to the measured shifts of 11 sites. Four of those are complex ions, which we calculated in salts of our own choice."], "caution": "The crystal's structure or ground state is in some doubt; see the notes after the results.", "structure": {"cell": {"a": 5.716}, "sites": [["Sr", "1a", 0, 0, 0], ["La", "3c", 0, 0.5, 0.5], ["Ru", "1b", 0.5, 0.5, 0.5]], "relaxed_in": "r²SCAN", "starting_structure": "a calculated one from the Open Quantum Materials Database"}, "values": {"sites": {"Ru": {"isomer_shift_mm_per_s": 0.28, "quadrupole_coupling_mm_per_s": 0}}}, "ground_state": {"method": "r²SCAN", "program": "dft", "energy_above_hull_meV_per_atom": 65, "magnetic_order": "none"}, "notes_on_the_results": {"notes": ["By Löwdin's projections, Ru's d orbitals hold 7.56 electrons. These counts move charge from anions to cations, so they compare only between sites with like neighbours, and to about 0.03 electron.", "The remaining notes are on the crystal's structure and ground state.", "Another structure of this formula, one from Alexandria in space group Cmmm, lies 11 meV per atom below the crystal."]}, "run_times": {"this_property": ["r²SCAN single point with electric field gradients, 2 runs (5 atoms): 8 s (11×11×11 k-mesh) and 12 s (2,000 k-points) on 4 vCPUs (AMD EPYC).", "r²SCAN single point (5 atoms, 500 k-points): 11 s on 4 vCPUs (AMD EPYC).", "Together these used 2.1 vCPU-minutes."]}}